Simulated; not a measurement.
{"step": "Ru(acac)2(CO)2* → Ru(CH3C(O)CC(CH3)O)(acac)(CO)2* + H*", "abbreviations": {"acac": "acetylacetonate, C5H7O2"}, "face": "RuAl(100)", "about": "Part of a network of reactions for the thermal atomic layer deposition of RuAl on itself. The slab was cut from the crystal at rev-vdW-DF2's lattice (a = 2.993 Å), and is 8.8 Å thick, with its lowest 57% of atoms held and Al outermost. In rev-vdW-DF2 it had the lowest surface energy of 8 endings of 5 low-index faces that aren't polar, each in its smallest cell, at chemical potentials midway between those of the film's equilibria with its two neighbouring solids. In rev-vdW-DF2's tests of this slab with Cl, CO and an adatom, a finer k-mesh than the energies' moved an energy of adsorption by up to 0.02 eV (0.9%), a wider cell (where the site was the same) by 0.02 eV (0.9%), and more held layers by 0.02 eV (1.2%), where the percentages are of those energies' mean size.", "method": "Plane-wave PAW DFT in our DFT code. rev-vdW-DF2 made the structures and vibrations, from starts that learned potentials proposed, and r²SCAN+rVV10, optB88-vdW and RPBE are single points on those structures. optB88-vdW is close kin to rev-vdW-DF2, so their agreement shows little, and RPBE has no dispersion, so it binds large fragments too weakly. A star marks what is adsorbed. Each fragment is alone in its cell on a clean face, where a film that grows is crowded and rough. Energies are electronic, with no zero-point energy unless they say so. The slab is Al72Ru54, with its lowest 72 atoms held, in a cell of 1.61 nm² by 27.5 Å, with a dipole correction. Its k-mesh is 2×2 shifted for structures and 3×3 for energies, which are extrapolated from a Gaussian smearing of 0.2 eV. Each energy had a search for lower electronic states. rev-vdW-DF2's also tested for a magnet, and the other methods have spin only where it found one. Wavenumbers are with the slab held still, so by the reduced mass the stretch of a bond to one of its atoms is too low, by up to about half where that atom is much the lighter. Reactants and products are each at their lowest found, and apart, from runs that aren't among those timed here. For a metal complex that any cycle doses, a whole silane, H2, O2, O3 and N2O, that is only among the forms in which it lands from the gas. Free molecules and solids were relaxed in rev-vdW-DF2 too, in cells and meshes of their own, and each method has one cutoff for them and the slab. Atoms count as bonded within 1.22 times the sum of their covalent radii plus 0.1 Å, and hollows of different stacking aren't told apart.", "search": "The learned potential PET-MAD began 18 scans and 40 guesses with the bonds half made, and refined the lowest, which it also tried at 24 other places. Another learned potential climbed from 32 copies of the lowest tops. A second search began from a low pose of Ru(acac)2(CO)2* that DFT had relaxed. DFT tried 4 of the lowest paths, and a lower one may exist. Moves between sites and conformers are taken to be faster than the step. One calculator jumped between all these structures, which is the likely cause of any warning on its trajectory's energy.", "known_errors": ["Against 15 barriers of small molecules on Ru, Rh, Ir and NiAl, derived from measurements (three are those of functionals that match molecular beams, one of them RPBE), the mean absolute error was 0.41 eV (46% of the mean size) in rev-vdW-DF2, 0.50 (55%) in r²SCAN+rVV10, 0.35 (39%) in optB88-vdW and 0.16 (18%) in RPBE. On average rev-vdW-DF2 put the 7 from the gas 0.56 eV (77%) too low, the 5 splittings on the surface 0.29 eV (31%) too low and the 3 recombinations 0.28 eV (22%) too high. In rev-vdW-DF2, 29 differences between them of over 0.2 eV (0.87 on average) were 58% off, and 86% had the right sign. So rev-vdW-DF2 missed our pass mark (0.2 eV and 25%, with differences under 50% off and 85% right in sign). RPBE met it. Trends between faces are barely tested. No measured case had a halogen, a precursor or a large ligand, or was on Mo or a silicide.", "In all 26 whole reactions that were checked against tabulated enthalpies (of metal halides, carbonyls and RuO₄), all four methods put the way from the gaseous precursor to the film too far uphill, by a mean 1.6 to 1.9 eV a molecule (47% to 57% of the mean size). Their spread doesn't show this error, and how it's shared among the steps is unknown.", "A random 162 steps were searched again on PET-MAD alone, about three times as hard and from another seed. In rev-vdW-DF2 its top was over 0.1 eV lower (about 14% of a typical barrier) in 24, and that much higher in 11. Only 10 of the lower ones were converged saddles that lead to the products, and those were at most 0.5 eV lower.", "As a test of the program alone, VASP made r²SCAN+rVV10 single points on the same structures for 1099 steps of smaller fragments without spin. Its barriers differed from our DFT code's by a mean 0.004 eV (0.6% of their mean size), and by at most 0.03."], "outcome": "The top is a saddle that was converged on DFT's forces, with a negative curvature along its mode. DFT relaxations from its two sides gave the structures before and after it. Those could stop at 0.05 eV/Å, so either may be a shelf and no true minimum.", "top_above_the_reactants_eV": {"rev-vdW-DF2": 1.28, "r²SCAN+rVV10": 1.38, "optB88-vdW": 1.5, "RPBE": 1.65, "range": "0.37 eV, 25% of their mean size (0.22 eV without RPBE)"}, "top_above_the_free_molecule_eV": {"rev-vdW-DF2": -3.23, "r²SCAN+rVV10": -3.08, "optB88-vdW": -3.36, "RPBE": -0.55, "range": "2.81 eV, 110% of their mean size (0.28 eV without RPBE)", "signs": "agree"}, "reaction_energy_eV": {"rev-vdW-DF2": -0.32, "r²SCAN+rVV10": -0.21, "optB88-vdW": -0.29, "RPBE": -0.55, "range": "0.34 eV, 99% of their mean size (0.11 eV without RPBE)", "signs": "agree"}, "rates": {"about": "By transition-state theory, at kT/h over the highest in free energy of the top and the two sides, with no tunnelling, diffusion or count of equivalent paths. Where two fragments meet, a constant is per site, and is to be multiplied by both coverages. The adsorbate's atoms vibrate harmonically on a rigid slab, with imaginary modes and those under 50 cm⁻¹ raised to that, which understates the entropy of what is loosely bound.", "°C": [200, 300, 400], "forward": {"rev-vdW-DF2_zero_point_change_to_the_top_eV": -0.17, "rev-vdW-DF2_prefactor_over_the_top_at_300_°C_per_s": "4.8e+11", "log10_rate_constant_per_s": {"rev-vdW-DF2": [-0.2, 1.9, 3.4], "r²SCAN+rVV10": [-1.2, 1.1, 2.7], "optB88-vdW": [-2.5, 0.0, 1.8], "RPBE": [-4.1, -1.3, 0.7], "range": [3.9, 3.2, 2.7], "range_without_RPBE": [2.3, 1.9, 1.6]}}, "backward": {"rev-vdW-DF2_zero_point_change_to_the_top_eV": -0.03, "rev-vdW-DF2_prefactor_over_the_top_at_300_°C_per_s": "1.0e+10", "log10_rate_constant_per_s": {"rev-vdW-DF2": [-6.6, -3.8, -1.8], "r²SCAN+rVV10": [-6.5, -3.7, -1.7], "optB88-vdW": [-8.7, -5.5, -3.2], "RPBE": [-13.0, -9.0, -6.2], "range": [6.5, 5.3, 4.5], "range_without_RPBE": [2.2, 1.8, 1.5]}}, "from_the_gas": {"about": "Of an ideal gas that is trapped at every collision, and then either leaves or takes this step, on 15 sites a nm².", "collisions_per_site_and_s_at_10_Pa": [4300.0, 3900.0, 3600.0], "log10_chance_per_collision": {"rev-vdW-DF2": [0.0, 0.0, 0.0], "r²SCAN+rVV10": [0.0, 0.0, 0.0], "optB88-vdW": [0.0, 0.0, 0.0], "RPBE": [-1.1, -2.4, -3.3], "range": [1.1, 2.4, 3.3], "range_without_RPBE": [0.0, 0.0, 0.0]}}}, "in_rev-vdW-DF2": {"apart": {"Ru(acac)2(CO)2*": "O to 1 Al (×4); C to 1 Al", "Ru(CH3C(O)CC(CH3)O)(acac)(CO)2*": "Ru to 3 Al; O to 1 Al (×4); C to 1 Al", "H*": "H to 1 Al"}, "along_the_path": {"before": {"eV_against_the_top_on_the_structures_mesh": -0.85, "parting_C8–H9_Å": 1.1, "bonded": "Ru to 1 Al; O to 1 Al (×5)"}, "top": {"eV_against_the_top_on_the_structures_mesh": 0.0, "parting_C8–H9_Å": 1.55, "bonded": "Ru to 1 Al; O to 1 Al (×5); C to 1 Al; H to 1 Al and 1 Ru"}, "after": {"eV_against_the_top_on_the_structures_mesh": -0.54, "parting_C8–H9_Å": 2.44, "bonded": "Ru to 1 Al; O to 1 Al (×4); C to 1 Al (×2); H to 1 Ru; O to 2 Al"}}, "at_the_top": {"bonds_to_the_slab_Å": {"Ru1–Al(s)": [2.97], "O7–Al(s)": [1.86], "C8–Al(s)": [2.3], "H9–Ru(s)": [1.94], "H9–Al(s)": [1.94], "O15–Al(s)": [1.8], "O21–Al(s)": [1.87], "O29–Al(s)": [1.83], "O33–Al(s)": [2.04]}, "own_bonds_Å": {"C2–C6": 1.5, "C6–O7": 1.29, "Ru1–C8": 2.22, "C6–C8": 1.43, "Ru1–C10": 2.31, "C8–C10": 1.47, "C10–C11": 1.51, "C10–O15": 1.34, "C16–C20": 1.5, "C20–O21": 1.32, "Ru1–C22": 2.3, "C20–C22": 1.4, "Ru1–C24": 2.2, "C22–C24": 1.46, "C24–C25": 1.51, "C24–O29": 1.38, "Ru1–C30": 1.89, "C30–O31": 1.17, "Ru1–C32": 1.82, "C32–O33": 1.21}, "bader_charge_e": -3.87, "bader_charges_e": {"Ru1": 0.55, "C2": 0.01, "C6": 0.73, "O7": -1.32, "C8": -0.55, "C10": 0.59, "C11": 0.04, "O15": -1.34, "C16": 0.03, "C20": 0.66, "O21": -1.33, "C22": -0.22, "C24": 0.49, "C25": 0.05, "O29": -1.33, "C30": 0.81, "O31": -1.14, "C32": 0.69, "O33": -1.31}, "work_function_eV": {"clean": 3.39, "with_it": 3.84}, "d_band_centre_of_the_bonded_atoms_when_clean_eV": -1.23, "largest_move_of_a_slab_atom_Å": 0.26, "wavenumbers_cm-1": "1124i 48 54 64 79 83 97 102 108 132 141 143 156 160 167 179 195 202 209 218 225 242 246 254 259 267 275 302 327 339 358 383 395 438 444 460 474 485 513 526 545 546 566 585 593 610 613 627 763 778 876 903 916 970 979 992 995 999 1002 1004 1016 1036 1078 1119 1204 1214 1259 1280 1300 1329 1340 1349 1358 1367 1391 1404 1407 1417 1421 1423 1431 1439 1444 1492 1644 1898 2843 2915 2916 2937 2938 2983 3000 3002 3004 3049 3070 3080 3089", "structure_Å": "Ru1 0.00 0.00 3.00; C2 -1.67 2.99 4.13; H3 -0.91 3.80 4.10; H4 -2.60 3.46 4.50; H5 -1.32 2.21 4.81; C6 -1.88 2.52 2.72; O7 -2.29 3.46 1.93; C8 -1.67 1.22 2.18; H9 -2.30 1.22 0.76; C10 -2.29 0.02 2.77; C11 -3.11 0.05 4.04; H12 -3.14 -0.97 4.46; H13 -4.15 0.33 3.79; H14 -2.73 0.73 4.80; O15 -2.78 -0.90 1.93; C16 2.04 2.77 4.40; H17 2.05 1.93 5.10; H18 3.00 3.31 4.47; H19 1.26 3.49 4.69; C20 1.86 2.34 2.98; O21 1.69 3.32 2.11; C22 1.98 1.04 2.47; H23 1.96 1.08 1.37; C24 2.18 -0.34 2.91; C25 2.93 -0.74 4.15; H26 2.68 -1.77 4.43; H27 4.01 -0.70 3.94; H28 2.72 -0.08 5.01; O29 2.47 -1.18 1.85; C30 -0.01 0.07 4.88; O31 -0.06 -0.09 6.04; C32 -0.23 -1.72 2.46; O33 -0.39 -2.88 2.13; Al(s) -0.43 1.07 0.26; Al(s) -2.51 3.32 0.10; Ru(s) -2.53 1.12 -1.16; Al(s) -2.57 -1.04 0.14; Al(s) 1.67 3.27 0.24; Al(s) 1.77 -1.03 0.17; Al(s) -0.42 -3.11 0.11"}}, "notes": ["Ru(acac)2(CO)2* is taken as it lands from the gas, with no full bond from its Ru to the slab. A form with one may be much lower, and may be the one in which it lands on another face.", "Whatever has over nine atoms other than H is in a wider cell than the rest. Each energy is taken against its own cell's clean slab."], "doubts": ["Some of these results are doubtful; see the notes after them."], "notes_on_the_results": {"doubts": ["Ru(CH3C(O)CC(CH3)O)(acac)(CO)2* is 0.16 eV higher in rev-vdW-DF2 in the lowest pose found with no bond past the usual limit."]}, "run_times": ["a search for a fragment's poses with the learned potential PET-MAD (159 atoms): 1,944 s on 16 vCPUs (AMD EPYC).", "a search for a step's saddles with the learned potential PET-MAD, 2 runs (159 atoms): 1,488 to 4,029 s each on 16 vCPUs (AMD EPYC).", "rev-vdW-DF2 search for a saddle and its ends in our DFT code, with the learned potential PET-MAD choosing the steps, 3 runs (159 atoms): 1,496 to 3,054 s each on 16 vCPUs (AMD EPYC, Intel Xeon).", "rev-vdW-DF2 relaxation of a slab in our DFT code (126 atoms): 84 s on 16 vCPUs (AMD EPYC).", "rev-vdW-DF2 single point on a slab in our DFT code, with a search for lower electronic states, 3 runs (126 to 159 atoms): 52 to 442 s each on 16 vCPUs (AMD EPYC).", "r²SCAN+rVV10 single point on a slab in our DFT code, with a search for lower electronic states, 2 runs (126 to 159 atoms): 255 to 325 s each on 16 vCPUs (AMD EPYC).", "optB88-vdW single point on a slab in our DFT code, with a search for lower electronic states, 2 runs (126 to 159 atoms): 91 to 252 s each on 16 vCPUs (AMD EPYC, Intel Xeon).", "RPBE single point on a slab in our DFT code, with a search for lower electronic states, 2 runs (126 to 159 atoms): 63 to 114 s each on 16 vCPUs (AMD EPYC, Intel Xeon).", "searches for saddles and their ends with a learned potential, and not DFT (159 atoms): 29 s on one shared H100.", "rev-vdW-DF2 force constants of an adsorbate by finite differences in our DFT code, 6 runs (159 atoms): 816 to 4,042 s each on 16 vCPUs (AMD EPYC, Intel Xeon)."]}